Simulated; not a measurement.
{"formula": "MnCo2Pt9", "space_group": "P4/mmm", "property": "magnetic ground state among collinear orders", "method": {"name": "r²SCAN", "program": "dft", "known_error": "On metals of V to Ni other than oxides and halides in our tests, it told rightly whether a magnet has a net moment or is an antiferromagnet in 82 of 96, made strong magnets' net moments 14% too large on average, and gave moments to 13 of 22 that have no magnetic order. Its competing phases and elements may have used any of our builds. Put on one zero, their energies agreed within 0.13 meV per atom in nine of ten, but about one magnetic run in fifty ended in another state."}, "notes": ["The moments are spins alone, and a site's is that within a sphere whose radius is about 0.4 of its atom's shortest bond.", "A label such as Pt1 counts that element's sites, in the structure's order.", "The values with spin–orbit coupling rest on a further run, with no atom moved and the spins started along c. All the others leave it out.", "The polarisation is averaged over about 0.1 eV.", "Moments that are too large can reverse the polarisation's sign, as they do in iron.", "In our tests r²SCAN made most magnetic metals' net moments too large, a few by over half. A weak moment can be several times too large, and even a large one may not be real."], "caution": "Some of these results are doubtful; see the notes after them.", "structure": {"cell": {"a": 3.882, "c": 11.671}, "sites": [["Mn", "1a", 0, 0, 0], ["Co", "2g", 0, 0, 0.3351], ["Pt", "1c", 0.5, 0.5, 0], ["Pt", "2e", 0, 0.5, 0.5], ["Pt", "2h", 0.5, 0.5, 0.3346], ["Pt", "4i", 0, 0.5, 0.1695]], "relaxed_in": "r²SCAN", "starting_structure": "a calculated one from the Alexandria database"}, "values": {"magnetic_order": "ferromagnetic", "kind_of_order_is_decided_in_this_method": true, "net_moment_μB_per_formula_unit": 10.86, "magnetisation_T": 0.72, "site_moments_μB": {"Mn": 4.07, "Co": 2.3, "Pt1": 0.27, "Pt2": 0.29, "Pt3": 0.28, "Pt4": 0.27}, "spin_polarisation_at_fermi_level_percent": 6, "with_spin_orbit": {"sizes_of_spin_moments_μB": {"Mn": 4.06, "Co": 2.29, "Pt": 0.24}, "net_spin_moment_μB_per_formula_unit": 10.51}, "without_it_on_the_same_k_points": {"sizes_of_spin_moments_μB": {"Mn": 4.08, "Co": 2.31, "Pt": 0.23}, "net_spin_moment_μB_per_formula_unit": 10.5}, "list_of_orders": [{"order": "parallel spins", "energy_meV_per_magnetic_atom": 0}, {"order": "spins opposed in all of the Co–Co pairs at 3.86 Å, none of the Mn–Mn pairs at 3.88 Å and all of the Co–Mn pairs at 3.92 Å", "energy_meV_per_magnetic_atom": 23}, {"order": "spins opposed in none of the Co–Co pairs at 3.86 Å, half of the Mn–Mn pairs at 3.88 Å and all of the Co–Mn pairs at 3.92 Å", "energy_meV_per_magnetic_atom": 24}, {"order": "Co opposed to Mn (spins opposed in none of the Co–Co pairs at 3.86 Å, none of the Mn–Mn pairs at 3.88 Å and all of the Co–Mn pairs at 3.92 Å)", "energy_meV_per_magnetic_atom": 42}]}, "ground_state": {"method": "r²SCAN", "program": "dft", "energy_above_hull_meV_per_atom": 0}, "notes_on_the_results": {"notes": ["By their coarse meshes of k-points, the list's energies can be several meV off.", "This is the lowest state found from 13 collinear starts. The list's distances and energies, per Mn or Co atom, are from rougher runs with fewer k-points, on the structure relaxed from parallel spins. With the two compared states relaxed and with the full k-points, the best other state lies 41 meV per Mn or Co atom higher. The list leaves out further states, from +24 up."]}}